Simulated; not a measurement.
{"formula": "BeZnSn2As4", "space_group": "I-4", "property": "self-trapping of a carrier as a small polaron", "of": {"carrier": "electron"}, "method": {"name": "r²SCAN supercell at one k-point, searched from several distortions in PBEsol, with the carrier's self-interaction avoided by taking its energy from an orbital of the distorted, neutral cell and its forces from a run with a twentieth of it", "program": "VASP 6.6.1, with our DFT code for the permittivities", "known_error": "In 34 cases in oxides and halides, of which only three were free holes, it agreed with measurement on whether a carrier traps itself."}, "notes": ["A starting distortion around a single atom was calculated for Sn, and for no other element.", "Only a few of the crystal's bonds and sites were distorted, so a trap elsewhere isn't ruled out.", "The values leave out spin–orbit coupling.", "The remaining notes are on the crystal's structure and ground state.", "With spin–orbit coupling a gap in r²SCAN is usually too narrow, so it needn't be nearer the real one than the gap without."], "values": {"trapping_energy_eV": 0.0}, "structure": {"cell": {"a": 5.73, "c": 11.554}, "sites": [["Be", "2a", 0, 0, 0], ["Zn", "2c", 0, 0.5, 0.25], ["Sn", "2b", 0, 0, 0.5], ["Sn", "2d", 0, 0.5, 0.75], ["As", "8g", 0.2119, 0.2362, 0.1197]], "relaxed_in": "r²SCAN", "starting_structure": "a calculated one from the Open Quantum Materials Database"}, "ground_state": {"method": "r²SCAN", "program": "our DFT code", "energy_above_hull_meV_per_atom": 5, "magnetic_order": "none"}, "notes_on_the_results": {"notes": ["The supercell has 48 atoms, and its images lie 10.7 Å apart. In that cell, at one mean-value k-point, away from Γ, VASP relaxed three starting distortions with PBEsol, in which none bound the electron, and then the likeliest of them with r²SCAN. In r²SCAN, at that k-point, the undistorted cell's lowest empty orbital is 47% on As, 43% on Sn, 5% on Zn and 5% on Be, counting only what lies within spheres about the atoms, which would miss much of it if it is s-like.", "No self-trapped electron was found. From the likeliest starting structure it spread too far to count as localised in both functionals, even when the forces that it exerts on the atoms were artificially increased. So the trapping energy is given as 0. A large polaron, wider than the cell, isn't ruled out.", "The remaining notes are on the crystal's structure and ground state.", "At its size, the gap in r²SCAN is typically 20 to 40% too narrow, by our tests, and can be under half the real one."]}, "run_times": {"this_property": ["Our DFT code, r²SCAN single point (8 atoms, 4×4×4 k-mesh): 10 s on 4 vCPUs (Intel Xeon Platinum 8488C).", "Our DFT code, r²SCAN DFPT Γ-point phonons, permittivity and Born charges with their ground state (8 atoms, 200 k-points, further k-points of its own for the field's response): 5.3 min on 4 vCPUs (Intel Xeon 6975P-C)."]}}